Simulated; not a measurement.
{"formula": "SrAs", "space_group": "P-62m", "property": "point defect", "of": {"defect": "Te on As's site", "site": ["As", "4h", "1/3", "2/3", 0.2076]}, "method": {"name": "r²SCAN+rVV10 supercell at one k-point, searched from several starting structures in PBEsol, corrected for its size, and set against HSE06's band edges", "program": "VASP 6.6.1, with our DFT code for the band edges and the permittivity, and pydefect 0.10.1 for the correction", "known_error": "Twenty donors' levels were 0.15 eV from measured ones on average, but the seven deeper than 0.1 eV were 0.4 off and the worst 1.4; formation energies were 0.5 eV off for Schottky and Frenkel pairs, nearly all in halides, and a like calculation of neutral oxygen vacancies was 0.8 eV off."}, "notes": ["Charges from +1 to −1 were calculated, in a supercell of 48 atoms whose images lie 10.3 Å apart. There, at one mean-value k-point, away from Γ, VASP relaxed eleven defect structures with PBEsol, and then, with r²SCAN+rVV10, the best at each charge that the defect held. A relaxation stops, often at its first step in the second functional, once it is predicted to gain under 4 meV more in the first or 8 meV in the second, and that gain is counted. One that runs out of steps may have up to 50 meV left. The size correction (after Kumagai and Oba) uses a static permittivity of 9.4 to 15.6 by axis. Of two sites it is on the one that is lowest at a charge of +1, by 0.10 eV in PBEsol. Its other charges were started only there, and on another site its levels may differ.", "Only the nearest neighbours are listed, so longer bonds may be left out."], "caution": "Some of these results are doubtful; see the notes after them.", "values": {"host_band_gap_eV": 0.65, "stable_charges": null, "transition_levels": [{"charges": "+1/0", "above_valence_band_eV": null, "below_conduction_band_eV": null}, {"charges": "0/-1", "above_valence_band_eV": null, "below_conduction_band_eV": null}], "formation_energy_with_fermi_level_at_valence_band_top_eV": {"+1": 1.11, "0": null, "-1": 1.42}, "formation_energy_with_fermi_level_in_mid_gap_eV": null, "growth_for_these_energies": {"favours_the_defect": "most", "chemical_potentials_from_elements_at_0_K_eV": {"Te": -1.85, "As": -0.36}, "in_equilibrium_with": ["solid SrTe from the Materials Project"]}}, "structure": {"cell": {"a": 8.268, "c": 6.188}, "sites": [["Sr", "3f", 0.3116, 0, 0], ["Sr", "3g", 0.646, 0, 0.5], ["As", "2e", 0, 0, 0.298], ["As", "4h", "1/3", "2/3", 0.2076]], "relaxed_in": "r²SCAN+rVV10", "starting_structure": "a calculated one from the Materials Project"}, "ground_state": {"method": "r²SCAN+rVV10", "program": "our DFT code", "energy_above_hull_meV_per_atom": 0, "magnetic_order": "none"}, "notes_on_the_results": {"notes": ["Aligned by the mean electrostatic potential, HSE06's valence-band top lies 0.21 eV below r²SCAN+rVV10's, and its conduction-band bottom 0.15 eV above r²SCAN+rVV10's, whose gap is 0.30 eV with the supercell's settings. Unless it is said below, a deep level stays put while those edges move, so its depth changes by that edge's shift.", "The level (0/−1) isn't settled: at a charge of 0, its hole might trap itself in so polar a crystal, and no distortion that would trap it was calculated. Whatever that state's energy, the charges +1 and −1 cross 0.15 eV above the valence-band top and 0.50 eV below the conduction-band bottom, so the acceptor level is at least that deep. The charge of +1 may not be stable at all, since the state at a charge of 0 may lie lower.", "At a charge of +1, it has 1 As at 2.64 Å and 3 Sr at 3.24 to 3.27 Å, where As had 1 As at 2.57 Å and 3 Sr at 3.13 Å. At a charge of −1, it has 6 Sr at 3.18 to 3.21 Å and 2 As at 3.22 Å, where As had 1 As at 2.57 Å and 6 Sr at 3.13 to 3.23 Å, and lies 0.3 Å off the site.", "Not every starting structure settled in the search for a distortion that traps an electron at a charge of +1, so a lower state at a charge of 0 may have been missed.", "These further numbers aren't settled. A state at a charge of 0 isn't counted, since a carrier might trap itself more deeply. If it is counted, then by r²SCAN+rVV10's own states, at +1, 0 and −1, (0/−1) lies 0.30 eV below the conduction-band bottom. The formation energy in mid-gap is then 1.06 eV, under the conditions of growth that favour the defect most. At a charge of 0 the search for a trapped electron found one that is bound by 0.26 eV, but its level reached the gap's other edge, where this method can't follow it.", "There is only a bound on the energy at a charge of 0, so the levels on either side aren't settled, and nor is the energy in mid-gap.", "These numbers aren't settled, and are only for information. The charges that came out stable are +1 and −1. With the Fermi level at the valence-band top, the formation energy came out at 1.35 eV or less at a charge of 0. A bound isn't a run's energy, but that of the next charge with a weakly bound carrier added. Counted from the valence-band top, the runs put the level (+1/−1) at 0.15 eV. In mid-gap the formation energy came out at 1.09 eV.", "The remaining notes are on the crystal's structure and ground state.", "In r²SCAN+rVV10, a gap as narrow as this crystal's is often half the real one, or less."]}, "run_times": {"this_property": ["Our DFT code, r²SCAN single point, 2 runs (12 atoms): 14 s (36 k-points) and 22 s (150 k-points) on 4 vCPUs (AMD EPYC).", "Our DFT code, r²SCAN single point with band energies (12 atoms, 80 k-points, bands at 64 k-points): 15 s on 16 vCPUs (AMD EPYC).", "Our DFT code, r²SCAN single point with band energies, 3 runs (12 atoms, 80 k-points): from 16 s (bands at 6 k-points) to 21 s (bands at 12 k-points) on 4 vCPUs (AMD EPYC), summing to 54 s.", "Our DFT code, HSE06 single point with band energies (12 atoms, 80 k-points, bands at 1 k-point): 72 s on 16 vCPUs (AMD EPYC).", "Our DFT code, r²SCAN DFPT Γ-point phonons, permittivity and Born charges with their ground state (12 atoms, 80 k-points, 252-point k-mesh for the density and further k-points of its own for the field's response): 2.8 min on 16 vCPUs (AMD EPYC).", "pydefect, finite-size charge corrections, 13 runs: 2 to 4 s each on 4 vCPUs, summing to 33 s.", "Its runs, timed or not, include those on the perfect crystal, and any on an element, but not those behind its hull of competing phases."]}}